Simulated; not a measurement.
{"formula": "Ba2HfZrO6", "space_group": "Fm-3m", "property": "lattice thermal conductivity", "of": {"temperature_K": 300}, "method": {"name": "the phonons' Boltzmann equation with three-phonon, four-phonon and isotope scattering, and wave-like tunnelling between branches, on forces from r²SCAN", "program": "The DFT code, phono3py 4.13 and FourPhonon 1.3, with our own scripts for the force constants", "known_error": "In our test of r²SCAN near 300 K on 44 crystals that are bonded in three dimensions, it lay typically 13% above single crystals' measured values and 50% above polycrystals', and one in ten was off by a factor of 2."}, "notes": ["Hf and Zr are ordered here on sites with like surroundings, over which a real sample may mix them at random. The conductivity is the ordered model's. Scattering by disorder is left out, so the disordered alloy's may be several times lower, above all where it mixes unlike masses.", "The conductivity is a mean over directions, for the perfect lattice as it is at 0 K, whether or not that survives to this temperature.", "The force constants were fitted to the forces in 52 randomly displaced supercells, with Born charges found by perturbation theory with r²SCAN.", "The strongest bonds set the cubic forces' share, which says little of a loosely held atom.", "The carriers' medians are weighted by the heat that each mode carries, and that of the free path needn't be the product of the other two. These medians follow whichever modes still carry the heat, so more scattering can raise them.", "Branches are counted from the lowest at each wavevector.", "The phonons' mesh has 729 wavevectors, and a listed mode's share of the heat is that of all its equivalent wavevectors together. The modes nearest Γ also stand for the longer waves that the mesh misses, so their shares, and those of the lowest frequencies, depend on the mesh. The four-phonon rates are sampled at random, so the lifetime and share of a mode that is scattered mostly that way can be far off.", "Tunnelling between branches is in the conductivity, and is left out of the shares of the heat and of the medians.", "The grains' walls are taken to scatter every phonon.", "Wavevectors q are in the reciprocal axes of the conventional cell.", "The values leave out spin–orbit coupling.", "The remaining notes are on the crystal's structure and ground state.", "The gap in r²SCAN is typically 20 to 30% too narrow, by our tests."], "values": {"conductivity_W_per_m_K": 5.4, "isotopically_pure_conductivity_W_per_m_K": 5.4, "conductivity_in_100_nm_grains_W_per_m_K": 4.6, "frequency_below_which_heat_is_carried_in_100_nm_grains_cm-1": {"50%": 127, "90%": 298}, "percent_of_heat_by_the_lowest_three_branches_in_100_nm_grains": 25, "lattice_thermal_diffusivity_mm2_per_s": 2.3, "isochoric_heat_capacity_MJ_per_m3_K": 2.35, "heat_carriers": {"median_free_path_nm": 5.4, "median_speed_km_per_s": 3.0, "median_lifetime_ps": 2.5, "percent_of_heat_capacity_that_carries_half_the_heat": 7.7}, "frequency_below_which_heat_is_carried_cm-1": {"50%": 119, "90%": 290}, "percent_of_heat_by_frequency_cm-1": {"0 to 50": 20, "50 to 100": 24, "100 to 150": 26, "150 to 200": 8, "200 to 250": 6, "250 to 300": 8, "300 to 350": 5, "over 350": 4}, "percent_of_heat_by_branch": {"1": 12, "2": 12, "3": 6, "4": 10, "5": 1, "6": 3, "7 to 30": 56}, "modes_that_carry_the_most_heat": [{"branch": 3, "at": "q = (1/9, 1/9, 1/9)", "equivalent_wavevectors": 8, "frequency_cm-1": 47, "speed_km_per_s": 6.0, "lifetime_ps": 12, "percent_of_heat": 4.9}, {"branch": 4, "at": "q = (1/3, 1/9, 1/9)", "equivalent_wavevectors": 24, "frequency_cm-1": 85, "speed_km_per_s": 4.4, "lifetime_ps": 9.5, "percent_of_heat": 4.3}, {"branch": 2, "at": "q = (1/9, 1/9, 1/9)", "equivalent_wavevectors": 8, "frequency_cm-1": 29, "speed_km_per_s": 3.4, "lifetime_ps": 20, "percent_of_heat": 2.8}, {"branch": 1, "at": "q = (1/9, 1/9, 1/9)", "equivalent_wavevectors": 8, "frequency_cm-1": 29, "speed_km_per_s": 3.4, "lifetime_ps": 20, "percent_of_heat": 2.8}, {"branch": 4, "at": "q = (2/9, 0, 0)", "equivalent_wavevectors": 6, "frequency_cm-1": 56, "speed_km_per_s": 5.8, "lifetime_ps": 9.2, "percent_of_heat": 2.4}, {"branch": 1, "at": "q = (2/9, 0, 0)", "equivalent_wavevectors": 6, "frequency_cm-1": 31, "speed_km_per_s": 3.1, "lifetime_ps": 28, "percent_of_heat": 2.2}, {"branch": 2, "at": "q = (2/9, 0, 0)", "equivalent_wavevectors": 6, "frequency_cm-1": 31, "speed_km_per_s": 3.1, "lifetime_ps": 28, "percent_of_heat": 2.2}, {"branch": 4, "at": "q = (2/9, 2/9, 0)", "equivalent_wavevectors": 12, "frequency_cm-1": 74, "speed_km_per_s": 5.0, "lifetime_ps": 5.5, "percent_of_heat": 1.8}], "heat_capacity_weighted_anharmonic_linewidth_percent_of_frequency": 2.8, "cubic_forces_at_classical_thermal_displacements_percent_of_harmonic": 14, "four_phonon_percent_of_heat_carrying_phonons_scattering": 22, "tunnelling_percent_of_conductivity": 8}, "structure": {"cell": {"a": 8.382}, "sites": [["Ba", "8c", 0.25, 0.25, 0.25], ["Hf", "4a", 0, 0, 0], ["Zr", "4b", 0.5, 0.5, 0.5], ["O", "24e", 0.2491, 0, 0]], "relaxed_in": "r²SCAN", "starting_structure": "a calculated one from the Alexandria database"}, "ground_state": {"method": "r²SCAN", "program": "dft", "energy_above_hull_meV_per_atom": 0, "magnetic_order": "none"}, "notes_on_the_results": {"notes": ["The conductivity would be 35% higher without four-phonon scattering, and 3% lower in the relaxation-time approximation.", "Our own correction for the longest sound waves, which phono3py's mesh samples poorly, gives 8% of the conductivity.", "Tunnelling isn't calculated again for the mean values without four-phonon scattering, with one isotope of each element and in grains, but is held at 0.45 W/(m K).", "By the fitted force constants, the lowest optical mode at Γ is 41 cm⁻¹, with 100% of its kinetic energy on O; and the lowest mode of the waves that double the cell, at L, is 82 cm⁻¹, moving the atoms mostly across the wavevector, with 84% of its kinetic energy on Ba and 15% on Hf.", "A separate calculation of its harmonic spectrum, by frozen waves, found no imaginary mode at its own wavevectors."]}, "run_times": {"this_property": ["Drawing of randomly displaced supercells: 1 s on 4 vCPUs (Intel Xeon).", "r²SCAN single point, 46 runs: from 12 s (30 atoms, 4 k-points) to 25 s (40 atoms, 2×2×2 k-mesh) on 4 vCPUs (AMD EPYC), summing to 13 min.", "r²SCAN single point, 10 runs (50 atoms): from 10 s (2×2×2 k-mesh) to 15 s (12 k-points) on 16 vCPUs (AMD EPYC), summing to 1.9 min.", "r²SCAN DFPT permittivity and Born charges with their ground state (10 atoms, 4×4×4 k-mesh, further k-points of its own for the field's response): 16 s on 4 vCPUs (AMD EPYC).", "phono3py and FourPhonon, phonon Boltzmann transport with three-phonon scattering and randomly sampled four-phonon processes, after a fit of force constants to given forces (10 atoms, 729 three-phonon q-points): 63 s on 16 vCPUs (AMD EPYC).", "Together these used 1.7 vCPU-hours."]}}